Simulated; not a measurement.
{"formula": "Hg2MoO4", "space_group": "C2/c", "property": "Seebeck coefficient against doping and temperature", "of": {"carriers": "holes"}, "method": {"name": "Boltzmann equation at a constant relaxation time, on r²SCAN's bands with spin–orbit coupling and without rVV10", "program": "The DFT code and BoltzTraP2 26.3.1", "known_error": "In our only tests with gaps over 1 eV in r²SCAN, on three oxides and TiCoSb, whose gaps reach 2.2 eV, it fell short of all 14 measured coefficients, typically by a third."}, "notes": ["BoltzTraP2 interpolated the bands from 582 k-points that symmetry leaves distinct, and misses further points near the edges by about 3 meV.", "Each mass is that of one parabolic band with as many holes and the same conductivity or Seebeck coefficient.", "The values without an axis are for grains of all orientations side by side. In so low a symmetry the axes are the conductivity's principal ones, which are found anew at each doping and temperature.", "While one sign of carrier conducts, the coefficient depends on how the relaxation time changes with energy, and not on its length. The second set of values has scattering in proportion to the density of states, which in doped crystals missed measurements by more, nearly always falling short, and sometimes had the wrong sign.", "Doping only moves the Fermi level in the static crystal's bands, which is crude at 10²¹ per cm³. Phonon drag and polarons are left out, and whether the crystal can be so doped or so heated isn't calculated.", "The remaining notes are on the crystal's structure and ground state.", "The gap in r²SCAN+rVV10 is typically 20 to 30% too narrow, by our tests."], "caution": "Some of these results are doubtful; see the notes after them.", "values": {"net_doping_per_cm3": [1e+18, 1e+19, 1e+20, 1e+21], "seebeck_coefficient_microvolt_per_K": {"300 K": [510, 315, 146, 68], "600 K": [638, 441, 255, 110], "900 K": [705, 507, 313, 138]}, "seebeck_coefficient_with_scattering_by_density_of_states_microvolt_per_K": {"300 K": [441, 247, 78, 7], "600 K": [542, 345, 157, 38], "900 K": [612, 414, 222, 74]}, "seebeck_coefficient_by_axis_microvolt_per_K": {"best conducting": {"300 K": [514, 319, 151, 68], "600 K": [643, 446, 259, 110], "900 K": [706, 508, 314, 135]}, "second": {"300 K": [496, 301, 129, 72], "600 K": [645, 448, 262, 117], "900 K": [713, 516, 321, 145]}, "third": {"300 K": [514, 319, 150, 61], "600 K": [616, 419, 234, 104], "900 K": [691, 493, 301, 137]}}, "conductivity_over_relaxation_time_1e18_per_ohm_m_s": {"300 K": [0.042, 0.41, 3.8, 25], "600 K": [0.032, 0.32, 3.0, 22], "900 K": [0.025, 0.25, 2.4, 20]}, "conductivity_over_relaxation_time_by_axis_1e18_per_ohm_m_s": {"best conducting": {"300 K": [0.071, 0.71, 6.6, 46], "600 K": [0.057, 0.56, 5.4, 41], "900 K": [0.045, 0.45, 4.4, 36]}, "second": {"300 K": [0.029, 0.28, 2.4, 17], "600 K": [0.02, 0.2, 1.9, 15], "900 K": [0.016, 0.16, 1.6, 13]}, "third": {"300 K": [0.025, 0.25, 2.4, 12], "600 K": [0.019, 0.19, 1.7, 11], "900 K": [0.014, 0.14, 1.3, 9.6]}}, "undoped_seebeck_coefficient_microvolt_per_K": {"900 K": -143}, "undoped_seebeck_coefficient_with_scattering_by_density_of_states_microvolt_per_K": {"900 K": 131}, "undoped_seebeck_coefficient_by_axis_microvolt_per_K": {"best conducting": {"900 K": -805}, "second": {"900 K": 699}, "third": {"900 K": 132}}, "undoped_conductivity_over_relaxation_time_1e18_per_ohm_m_s": {"900 K": 0.0001}, "undoped_conductivity_over_relaxation_time_by_axis_1e18_per_ohm_m_s": {"best conducting": {"900 K": 0.00015}, "second": {"900 K": 0.0001}, "third": {"900 K": 5.5e-05}}, "undoped_carriers_of_each_sign_per_cm3": {"900 K": 1800000000000000.0}, "fermi_level_below_the_valence_band_top_eV": {"300 K": [-0.09, -0.03, 0.06, 0.19], "600 K": [-0.25, -0.13, 0.0, 0.17], "900 K": [-0.44, -0.26, -0.08, 0.14]}, "conductivity_mass_in_electron_masses": {"300 K": [0.67, 0.68, 0.74, 1.1], "600 K": [0.88, 0.89, 0.94, 1.3], "900 K": [1.1, 1.1, 1.2, 1.4]}, "seebeck_mass_in_electron_masses": {"300 K": [1.1, 1.1, 1.3, 2.3], "600 K": [1.5, 1.5, 1.6, 2.0], "900 K": [1.7, 1.7, 1.8, 1.8]}, "highest_power_factor_over_relaxation_time_1e10_W_per_m_K2_s": {"300 K": 12, "600 K": 29, "900 K": 39}, "doping_at_that_power_factor_per_cm3": {"300 K": 7e+20, "600 K": 6e+20, "900 K": 7e+20}, "seebeck_coefficient_at_that_power_factor_microvolt_per_K": {"300 K": 79, "600 K": 139, "900 K": 168}, "with_a_coefficient_of_at_least_100_microvolt_per_K": {"highest_power_factor_over_relaxation_time_1e10_W_per_m_K2_s": {"300 K": 9.8}, "doping_at_that_power_factor_per_cm3": {"300 K": 3e+20}, "seebeck_coefficient_at_that_power_factor_microvolt_per_K": {"300 K": 101}}, "gap_of_these_bands_eV": 1.9}, "structure": {"cell": {"a": 8.694, "b": 11.555, "c": 4.885, "beta": 114.48}, "sites": [["Hg", "8f", 0.1403, 0.1075, 0.4822], ["Mo", "4e", 0, 0.6016, 0.25], ["O", "8f", 0.1345, 0.451, 0.1444], ["O", "8f", 0.1433, 0.305, 0.6983]], "relaxed_in": "r²SCAN+rVV10", "starting_structure": "a calculated one from the Materials Project"}, "ground_state": {"method": "r²SCAN+rVV10", "program": "dft", "energy_above_hull_meV_per_atom": 0, "magnetic_order": "none"}, "notes_on_the_results": {"notes": ["The bands have a gap of 1.90 eV, against a gap of 1.91 eV without spin–orbit coupling.", "Within 0.3 eV of their top, the valence bands have maxima at a point near k = (0.42, 0.02, −0.3) (2 valleys) and at a point near k = (0.25, 0.98, 0) (2 valleys, 0.15 eV lower). Here k is in the reciprocal axes of the conventional cell. Valleys with a barrier of under 15 meV between them count as one.", "The undoped values hang on the gap, and the coefficient above all on the assumption that electrons and holes have the same relaxation time. At 900 K the two sets disagree even in its sign, so the bands alone don't settle it. At 900 K they hold only for a perfect crystal, since a real one's defects can outnumber so few carriers. At 900 K the coefficient can be tens of μV/K off, since the sums count no state over 18 kT from the Fermi level. At 300 and 600 K the gap is too wide for the sums to give them.", "The highest power factor is sought among the dopings of 10¹⁷ to 10²¹ per cm³ that give the coefficient the carriers' own sign, and leave the Fermi level within 0.5 eV of the gap. At 300 K its coefficient is under 100 μV/K in size, so the carriers' own conduction of heat would leave a poor thermoelectric."]}, "run_times": {"this_property": ["r²SCAN single point (14 atoms, 45 k-points): 12 s on 4 vCPUs (Intel Xeon).", "r²SCAN single point (14 atoms, 200 k-points): 9 s on 16 vCPUs (AMD EPYC).", "r²SCAN single point with band energies (14 atoms, 45 k-points, bands at 95 k-points): 9 s on 16 vCPUs (AMD EPYC).", "r²SCAN single point with band energies, 4 runs (14 atoms, 45 k-points): from 11 s (bands at 32 k-points) to 21 s (bands at 43 k-points) on 4 vCPUs, summing to 67 s.", "r²SCAN+SOC single point with band energies, 5 runs (14 atoms, 45 k-points): from 20 s (bands at 63 k-points) to 42 s (bands at 146 k-points) on 16 vCPUs (AMD EPYC), summing to 2.9 min.", "BoltzTraP2, band interpolation and Boltzmann transport (14 atoms, 9 bands, 582 irreducible k-points): 8 s on 4 vCPUs (AMD EPYC).", "BoltzTraP2, band interpolation and search for valleys (14 atoms, 9 bands, 582 irreducible k-points): 4 s on 4 vCPUs (Intel Xeon).", "Together these used 57 vCPU-minutes."]}}